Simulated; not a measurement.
{"material": "β-Al₁.₅In₀.₅O₃/β-Al₀.₂₅Ga₁.₇₅O₃ on β-Al₁.₅In₀.₅O₃(001)", "family": "junctions of β-Ga₂O₃'s alloys", "design": {"substrate": "beta-Al1.5In0.5O3", "face": "001", "first": "beta-Al1.5In0.5O3", "second": "beta-Al0.25Ga1.75O3"}, "junction": "β-Al₁.₅In₀.₅O₃/β-Al₀.₂₅Ga₁.₇₅O₃ on β-Al₁.₅In₀.₅O₃(001)", "structure": "β-gallia", "substrate": "β-Al₁.₅In₀.₅O₃", "face": "(001)", "method": {"program": "dft", "version": "0.2.0 for most permittivities and relaxations of superlattices", "settings": "PAW at 520 eV. Each layer is relaxed in r²SCAN as a strained bulk crystal. Its band edges are those of a dielectric-dependent hybrid, which is PBE0 with its share of exact exchange set once to the inverse of the layer's electronic permittivity in r²SCAN. r²SCAN adds the shifts from a finer k-mesh and from spin–orbit coupling. The potentials at the atoms of an r²SCAN superlattice line up the two layers, whose middles are held while the interfaces relax, and the barriers are the mean of its two interfaces'."}, "check_against_measurements": {"summary": "The barrier for electrons was compared with 10 measured junctions of β-(Al,Ga)₂O₃ on β-Ga₂O₃ (Bhuiyan et al., 2020, 2021 and 2023; Wakabayashi et al., 2018), each a valence offset from photoemission plus measured gaps, with up to 52% Al, which was rounded to eighths. Its mean error was 0.07 eV in a value and 0.12 eV in a change between two junctions, but nine of the ten come from one laboratory and are uncertain by 0.15 to 0.2 eV, and four are on (100), which isn't offered here since its calculated value depends by up to 0.2 eV on where the alloy's cell is cut. The barrier for holes, on which the type of alignment rests, failed its check, and the face's effect, alloys with In or more Al, other substrates and the gaps are unchecked.", "properties": {"barrier for electrons": {"bar": "met", "least_change_taken_as_resolved": "0.2 eV"}}, "failed": {"barrier for holes": "an error in a change of 0.133 eV, against a bar of 0.06 and 0.125 for predicting no change"}}, "warnings": "An alloy is one small ordered cell, the interfaces are undoped, and the atoms don't vibrate. Whether a layer could be grown, or would relax its strain, separate or take another structure, is untested.", "definitions": "The barrier for electrons is the second layer's conduction edge less the first's, and that for holes is the first's valence edge less the second's. Of the four methods, the last is the result, and the only one that the check against measurements speaks of. The substrate only sets the lattice in the plane. Strain is positive under tension, against a lattice that in an alloy is interpolated linearly between calculated ones.", "barriers_from_the_first_layer_into_the_second_eV": {"r²SCAN": {"electrons": -0.564, "holes": 0.017}, "HSE06": {"electrons": -0.451, "holes": -0.016}, "dielectric-dependent hybrid": {"electrons": -0.587, "holes": -0.29}, "that hybrid with spin–orbit coupling": {"electrons": -0.587, "holes": -0.29}}, "calculated_alignment": "straddling (type I)", "layers": [{"material": "β-Al₁.₅In₀.₅O₃", "is_an_ordered_model_of_an_alloy": true, "strains_along_the_cell_vectors_in_the_plane_percent": [0.0, 0.0], "principal_strains_in_the_plane_percent": [0.0, 0.0], "strain_along_the_growth_percent": 0.66, "mean_bonds_A": {"In–O": 2.14, "Al–O": 1.969, "Al–O in tetrahedra": 1.774}, "electronic_permittivity_r2scan": 3.22, "share_of_exact_exchange": 0.311, "orbitals_of_the_edges_r2scan": {"valence": {"O 2p": 0.969, "Al 3p": 0.02}, "conduction": {"O 2s": 0.282, "O 2p": 0.093, "In 5s": 0.324, "In 5p": 0.02, "Al 3s": 0.274, "Al 3p": 0.008}}, "gap_eV": {"r²SCAN": 3.688, "HSE06": 4.748, "dielectric-dependent hybrid": 6.103, "that hybrid with spin–orbit coupling": 6.105}, "structure_before_relaxing_A": {"symbols": ["O", "O", "O", "O", "O", "O", "O", "O", "O", "O", "O", "O", "In", "Al", "In", "Al", "Al", "Al", "Al", "Al"], "cell": [[12.283, 0.0, 0.0], [0.0, 3.035, 0.0], [-1.299988, 0.0, 5.623701]], "positions": [[1.883696, 0.0, 0.618607], [8.025196, 1.5175, 0.618607], [5.758271, 0.0, 1.445291], [11.899771, 1.5175, 1.445291], [9.589946, 0.0, 2.457557], [3.448446, 1.5175, 2.457557], [1.393066, 0.0, 3.166144], [7.534566, 1.5175, 3.166144], [5.224741, 0.0, 4.17841], [-0.916759, 1.5175, 4.17841], [9.099316, 0.0, 5.005094], [2.957816, 1.5175, 5.005094], [7.698584, 0.0, 1.765842], [1.557084, 1.5175, 1.765842], [3.284428, 0.0, 3.857859], [9.425928, 1.5175, 3.857859], [10.911032, 0.0, 1.152859], [4.769532, 1.5175, 1.152859], [0.07198, 0.0, 4.470842], [6.21348, 1.5175, 4.470842]]}, "structure_after_relaxing_A": {"symbols": ["O", "O", "O", "O", "O", "O", "O", "O", "O", "O", "O", "O", "In", "Al", "In", "Al", "Al", "Al", "Al", "Al"], "cell": [[12.283, 0.0, 0.0], [0.0, 3.035, 0.0], [-1.245511, 0.0, 5.660854]], "positions": [[1.686564, -0.0, 0.547674], [8.065881, 1.5175, 0.523594], [5.5726, -0.0, 1.446389], [11.870953, 1.5175, 1.430601], [9.796638, 0.0, 2.56557], [3.317585, 1.5175, 2.233616], [1.24085, -0.0, 3.095284], [7.719904, 1.5175, 3.427238], [5.464888, 0.0, 4.214465], [-0.833464, 1.5175, 4.230254], [9.350925, 0.0, 5.11318], [2.971608, 1.5175, 5.13726], [7.7164, 0.0, 1.879726], [1.423045, 1.5175, 1.678106], [3.321088, -0.0, 3.781128], [9.614444, 1.5175, 3.982748], [10.989992, 0.0, 1.194553], [4.70456, 1.5175, 1.128054], [0.047496, -0.0, 4.466301], [6.332928, 1.5175, 4.5328]]}}, {"material": "β-Al₀.₂₅Ga₁.₇₅O₃", "is_an_ordered_model_of_an_alloy": true, "strains_along_the_cell_vectors_in_the_plane_percent": [0.7, 0.4], "principal_strains_in_the_plane_percent": [0.4, 0.7], "strain_along_the_growth_percent": -0.37, "mean_bonds_A": {"Al–O": 1.949, "Ga–O": 1.999, "Ga–O in tetrahedra": 1.847}, "electronic_permittivity_r2scan": 3.67, "share_of_exact_exchange": 0.272, "orbitals_of_the_edges_r2scan": {"valence": {"O 2p": 0.985, "Ga 4p": 0.006, "Ga 3d": 0.006}, "conduction": {"O 2s": 0.313, "O 2p": 0.026, "Al 3s": 0.04, "Ga 4s": 0.609, "Ga 4p": 0.011}}, "gap_eV": {"r²SCAN": 3.142, "HSE06": 4.28, "dielectric-dependent hybrid": 5.227, "that hybrid with spin–orbit coupling": 5.227}, "structure_before_relaxing_A": {"symbols": ["O", "O", "O", "O", "O", "O", "O", "O", "O", "O", "O", "O", "Al", "Ga", "Ga", "Ga", "Ga", "Ga", "Ga", "Ga"], "cell": [[12.283, 0.0, 0.0], [0.0, 3.035, 0.0], [-1.379318, 0.0, 5.598699]], "positions": [[1.87497, 0.0, 0.615857], [8.01647, 1.5175, 0.615857], [5.737883, 0.0, 1.438866], [11.879383, 1.5175, 1.438866], [9.555279, 0.0, 2.446632], [3.413779, 1.5175, 2.446632], [1.348403, 0.0, 3.152068], [7.489903, 1.5175, 3.152068], [5.165799, 0.0, 4.159834], [-0.975701, 1.5175, 4.159834], [9.028712, 0.0, 4.982842], [2.887212, 1.5175, 4.982842], [7.673674, 0.0, 1.757992], [1.532174, 1.5175, 1.757992], [3.230008, 0.0, 3.840708], [9.371508, 1.5175, 3.840708], [10.89477, 0.0, 1.147733], [4.75327, 1.5175, 1.147733], [0.008912, 0.0, 4.450966], [6.150412, 1.5175, 4.450966]]}, "structure_after_relaxing_A": {"symbols": ["O", "O", "O", "O", "O", "O", "O", "O", "O", "O", "O", "O", "Al", "Ga", "Ga", "Ga", "Ga", "Ga", "Ga", "Ga"], "cell": [[12.283, 0.0, 0.0], [0.0, 3.035, 0.0], [-1.394943, 0.0, 5.596067]], "positions": [[1.847056, -0.0, 0.599754], [7.962491, 1.5175, 0.660371], [5.810298, 0.0, 1.458205], [11.869649, 1.5175, 1.433661], [9.483285, -0.0, 2.400757], [3.420927, 1.5175, 2.440179], [1.352025, 0.0, 3.158375], [7.473608, 1.5175, 3.117946], [5.168533, 0.0, 4.167168], [-1.018213, 1.5175, 4.137957], [8.997906, -0.0, 4.972734], [2.912052, 1.5175, 5.009082], [7.652558, -0.0, 1.764047], [1.517291, 1.5175, 1.755726], [3.25603, 0.0, 3.850623], [9.350372, 1.5175, 3.814488], [10.870149, -0.0, 1.147184], [4.804302, 1.5175, 1.179769], [-0.016507, -0.0, 4.427355], [6.166759, 1.5175, 4.465291]]}}], "superlattice": {"thicknesses_A": {"β-Al₀.₂₅Ga₁.₇₅O₃": 14.0, "β-Al₁.₅In₀.₅O₃": 14.2}, "atoms_held": [1, 4, 7, 10, 13, 16, 19, 21, 23, 25, 26, 28, 31, 34, 37, 39, 41, 44, 46, 48, 51, 53, 54, 56, 58, 60, 63, 66, 69, 72, 75, 78, 80, 82, 85, 88, 91, 93, 95, 98], "structure_before_relaxing_A": {"symbols": ["O", "O", "O", "O", "O", "O", "O", "O", "O", "O", "O", "O", "O", "O", "O", "O", "O", "O", "O", "O", "O", "O", "O", "O", "O", "O", "O", "O", "O", "O", "Al", "Al", "Al", "Ga", "Ga", "Ga", "Ga", "Ga", "Ga", "Ga", "Ga", "Ga", "Ga", "Ga", "Ga", "Ga", "Ga", "Ga", "Ga", "Ga", "O", "O", "O", "O", "O", "O", "O", "O", "O", "O", "O", "O", "O", "O", "O", "O", "O", "O", "O", "O", "O", "O", "O", "O", "O", "O", "O", "O", "O", "O", "In", "In", "Al", "Al", "In", "In", "In", "Al", "Al", "Al", "Al", "Al", "Al", "Al", "Al", "Al", "Al", "Al", "Al", "Al"], "cell": [[12.283, 0.0, 0.0], [0.0, 3.035, 0.0], [5.681865, 0.0, 28.142302]], "positions": [[1.847056, 0.0, 0.599754], [12.735113, 0.0, 6.195821], [11.34017, 0.0, 11.791888], [7.962491, 1.5175, 0.660371], [6.567548, 1.5175, 6.256438], [5.172605, 1.5175, 11.852505], [5.810298, 0.0, 1.458205], [4.415355, 0.0, 7.054272], [3.020412, 0.0, 12.650339], [11.869649, 1.5175, 1.433661], [10.474706, 1.5175, 7.029728], [9.079763, 1.5175, 12.625795], [9.483285, 0.0, 2.400757], [8.088342, 0.0, 7.996824], [6.693399, 0.0, 13.592891], [3.420927, 1.5175, 2.440179], [2.025984, 1.5175, 8.036246], [12.914041, 1.5175, 13.632313], [1.352025, 0.0, 3.158375], [12.240082, 0.0, 8.754442], [7.473608, 1.5175, 3.117946], [6.078665, 1.5175, 8.714013], [5.168533, 0.0, 4.167168], [3.77359, 0.0, 9.763235], [11.264787, 1.5175, 4.137957], [9.869844, 1.5175, 9.734024], [8.997906, 0.0, 4.972734], [7.602963, 0.0, 10.568801], [2.912052, 1.5175, 5.009082], [13.800109, 1.5175, 10.605149], [7.652558, 0.0, 1.764047], [6.257615, 0.0, 7.360114], [4.862672, 0.0, 12.956181], [1.517291, 1.5175, 1.755726], [12.405348, 1.5175, 7.351793], [11.010405, 1.5175, 12.94786], [3.25603, 0.0, 3.850623], [14.144087, 0.0, 9.44669], [9.350372, 1.5175, 3.814488], [7.955429, 1.5175, 9.410555], [10.870149, 0.0, 1.147184], [9.475206, 0.0, 6.743251], [8.080263, 0.0, 12.339318], [4.804302, 1.5175, 1.179769], [3.409359, 1.5175, 6.775836], [14.297416, 1.5175, 12.371903], [12.266493, 0.0, 4.427355], [10.87155, 0.0, 10.023422], [6.166759, 1.5175, 4.465291], [4.771816, 1.5175, 10.061358], [9.859451, 0.0, 17.368268], [8.61394, 0.0, 23.029122], [3.955768, 1.5175, 17.344188], [14.993257, 1.5175, 23.005042], [13.745487, 0.0, 18.266983], [12.499976, 0.0, 23.927837], [7.76084, 1.5175, 18.251195], [6.515329, 1.5175, 23.912049], [5.686525, 0.0, 19.386164], [16.724014, 0.0, 25.047018], [11.490472, 1.5175, 19.05421], [10.244961, 1.5175, 24.715064], [10.659248, 0.0, 14.255024], [9.413737, 0.0, 19.915878], [8.168226, 0.0, 25.576732], [4.855302, 1.5175, 14.586978], [15.892791, 1.5175, 20.247832], [14.64728, 1.5175, 25.908686], [14.883286, 0.0, 15.374205], [13.637775, 0.0, 21.035059], [12.392264, 0.0, 26.695913], [8.584934, 1.5175, 15.389994], [7.339423, 1.5175, 21.050848], [6.093912, 1.5175, 26.711702], [6.486323, 0.0, 16.27292], [5.240812, 0.0, 21.933774], [16.278301, 0.0, 27.594628], [12.390006, 1.5175, 16.297], [11.144495, 1.5175, 21.957854], [9.898984, 1.5175, 27.618708], [15.889287, 0.0, 18.70032], [14.643776, 0.0, 24.361174], [9.595932, 1.5175, 18.4987], [8.350421, 1.5175, 24.159554], [12.739486, 0.0, 14.940868], [11.493975, 0.0, 20.601722], [10.248464, 0.0, 26.262576], [6.749842, 1.5175, 15.142488], [5.504331, 1.5175, 20.803342], [16.54182, 1.5175, 26.464196], [6.879879, 0.0, 18.015147], [5.634368, 0.0, 23.676001], [12.877447, 1.5175, 17.948648], [11.631936, 1.5175, 23.609502], [9.465894, 0.0, 15.626041], [8.220383, 0.0, 21.286895], [6.974872, 0.0, 26.947749], [3.468326, 1.5175, 15.69254], [14.505815, 1.5175, 21.353394], [13.260304, 1.5175, 27.014248]]}, "structure_after_relaxing_A": {"symbols": ["O", "O", "O", "O", "O", "O", "O", "O", "O", "O", "O", "O", "O", "O", "O", "O", "O", "O", "O", "O", "O", "O", "O", "O", "O", "O", "O", "O", "O", "O", "Al", "Al", "Al", "Ga", "Ga", "Ga", "Ga", "Ga", "Ga", "Ga", "Ga", "Ga", "Ga", "Ga", "Ga", "Ga", "Ga", "Ga", "Ga", "Ga", "O", "O", "O", "O", "O", "O", "O", "O", "O", "O", "O", "O", "O", "O", "O", "O", "O", "O", "O", "O", "O", "O", "O", "O", "O", "O", "O", "O", "O", "O", "In", "In", "Al", "Al", "In", "In", "In", "Al", "Al", "Al", "Al", "Al", "Al", "Al", "Al", "Al", "Al", "Al", "Al", "Al"], "cell": [[12.283, 0.0, 0.0], [0.0, 3.035, 0.0], [5.681865, 0.0, 28.142302]], "positions": [[1.768805, -0.0, 0.501149], [12.735113, 0.0, 6.195821], [11.290383, -0.0, 11.795262], [7.966634, 1.5175, 0.666406], [6.567548, 1.5175, 6.256438], [5.221708, 1.5175, 11.898155], [5.838197, 0.0, 1.477396], [4.415355, 0.0, 7.054272], [3.096365, 0.0, 12.701217], [11.863979, 1.5175, 1.479855], [10.474706, 1.5175, 7.029728], [9.030141, 1.5175, 12.584009], [9.493646, 0.0, 2.398423], [8.088342, 0.0, 7.996824], [6.7565, 0.0, 13.707381], [3.399698, 1.5175, 2.433832], [2.025984, 1.5175, 8.036246], [12.931292, 1.5175, 13.494257], [1.348426, -0.0, 3.141065], [12.240082, 0.0, 8.754442], [7.483517, 1.5175, 3.130162], [6.078665, 1.5175, 8.714013], [5.160653, -0.0, 4.158196], [3.77359, 0.0, 9.763235], [11.261361, 1.5175, 4.162264], [9.869844, 1.5175, 9.734024], [8.997906, 0.0, 4.972734], [7.575415, -0.0, 10.566166], [2.912052, 1.5175, 5.009082], [13.827773, 1.5175, 10.603445], [7.675329, 0.0, 1.785555], [6.257615, 0.0, 7.360114], [4.960582, 0.0, 13.04052], [1.513773, 1.5175, 1.688634], [12.405348, 1.5175, 7.351793], [10.924603, 1.5175, 12.936515], [3.226951, -0.0, 3.847348], [14.144087, 0.0, 9.44669], [9.361767, 1.5175, 3.819193], [7.955429, 1.5175, 9.410555], [10.89069, 0.0, 1.143613], [9.475206, 0.0, 6.743251], [8.038165, -0.0, 12.345619], [4.825581, 1.5175, 1.245306], [3.409359, 1.5175, 6.775836], [14.389297, 1.5175, 12.335614], [12.266493, 0.0, 4.427355], [10.864629, -0.0, 10.021251], [6.166759, 1.5175, 4.465291], [4.78996, 1.5175, 10.088668], [9.83132, -0.0, 17.363245], [8.61394, 0.0, 23.029122], [4.005658, 1.5175, 17.336409], [14.993257, 1.5175, 23.005042], [13.745487, 0.0, 18.266983], [12.492747, -0.0, 23.92393], [7.76084, 1.5175, 18.251195], [6.517673, 1.5175, 23.924429], [5.686525, 0.0, 19.386164], [16.714117, -0.0, 25.022719], [11.490472, 1.5175, 19.05421], [10.257376, 1.5175, 24.738949], [10.709086, 0.0, 14.347059], [9.413737, 0.0, 19.915878], [8.183374, 0.0, 25.577723], [4.830363, 1.5175, 14.422502], [15.892791, 1.5175, 20.247832], [14.62871, 1.5175, 25.91142], [14.936552, 0.0, 15.428674], [13.637775, 0.0, 21.035059], [12.42863, 0.0, 26.737781], [8.530926, 1.5175, 15.341282], [7.339423, 1.5175, 21.050848], [6.081481, 1.5175, 26.716228], [6.438188, -0.0, 16.257993], [5.240812, 0.0, 21.933774], [16.221847, -0.0, 27.491396], [12.373933, 1.5175, 16.33051], [11.144495, 1.5175, 21.957854], [9.919239, 1.5175, 27.666584], [15.889287, 0.0, 18.70032], [14.609754, -0.0, 24.364717], [9.595932, 1.5175, 18.4987], [8.365428, 1.5175, 24.168369], [12.826101, 0.0, 15.014451], [11.493975, 0.0, 20.601722], [10.276529, 0.0, 26.307135], [6.66503, 1.5175, 15.114295], [5.504331, 1.5175, 20.803342], [16.532351, 1.5175, 26.392477], [6.867216, -0.0, 18.008464], [5.634368, 0.0, 23.676001], [12.883672, 1.5175, 17.964755], [11.631936, 1.5175, 23.609502], [9.426727, -0.0, 15.632661], [8.220383, 0.0, 21.286895], [6.980305, -0.0, 26.924776], [3.540734, 1.5175, 15.659277], [14.505815, 1.5175, 21.353394], [13.285563, 1.5175, 27.101927]]}}, "run_times": ["r²SCAN relaxation of a strained layer in the DFT code (20 atoms): 17 s on 16 vCPUs (AMD EPYC).", "r²SCAN bands and permittivity of a strained layer in the DFT code (20 atoms): 182 s on 16 vCPUs (AMD EPYC).", "r²SCAN, HSE06, dielectric-dependent hybrid and spin–orbit levels of a strained layer in the DFT code (20 atoms): 105 s on 16 vCPUs (Intel Xeon).", "r²SCAN relaxation of a strained layer in the DFT code (20 atoms): 31 s on 16 vCPUs (AMD EPYC).", "r²SCAN bands and permittivity of a strained layer in the DFT code (20 atoms): 99 s on 16 vCPUs (AMD EPYC).", "r²SCAN, HSE06, dielectric-dependent hybrid and spin–orbit levels of a strained layer in the DFT code (20 atoms): 72 s on 16 vCPUs (AMD EPYC).", "r²SCAN relaxation of the superlattice (100 atoms): 140 s on 16 vCPUs (Intel Xeon)."]}